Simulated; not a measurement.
{"series": "Binding of H₃SiO₄⁻, to give Y(III) with n × silicate, at a net charge of +3 − n", "what_changes": "the number of ligands, n", "about": "These values are gathered from the members' own records, and the series may have further members that aren't given here. A pair of members is compared in the methods that have both. The methods disagree on it if two put it in opposite orders, each by more than any stated margin, and it's otherwise too close to tell if one is within that margin. Signs are counted likewise. A percentage is null where the mean size is within the margin. Agreement between methods doesn't show that they're right.", "quantities": [{"quantity": "log₁₀ K of binding, with 12 outer waters", "methods_and_checks": ["Single points in def2-TZVPD and SMD water, with any CCSD(T) in a local approximation (DLPNO) and near its basis limit, on B3LYP-D4's structures and vibrations of the lowest forms that a learned potential proposed, at 25 °C. Any CCSD(T) has ωB97M-V's outer waters. All methods share their arrangements, which scatter by about 6 kJ/mol a solute, so small differences between members may be chance. Against 553 binding constants that were measured, or follow from measured constants, ωB97M-V's values with 12 outer waters were 2.5 powers of ten off on average (50% of their mean size), with a mean error of +1.8. The other methods' average misses were: PBE0-D3(BJ) 3.3, r²SCAN-D4 2.9, CCSD(T) 2.5 (on 131). Between like-charged cases that differ only in the ion or the ligand, the 2741 changes were off by 67% of their measured mean size, and 92% of the 1754 of a power of ten or more had the right sign. Within one oxidation state, the 2708 changes were off by 67% of their measured mean size, and 92% of the 1736 of a power of ten or more had the right sign. The check of ωB97M-V, whose marks were 2 powers of ten, 50% and 85%, was missed."], "members": [{"member": "n = 1", "note": "[Y(H₂O)₈]³⁺ + H₃SiO₄⁻ ⇌ [Y(H₃SiO₄)(H₂O)₇]²⁺ + H₂O.", "ωB97M-V": 3.0, "PBE0-D3(BJ)": 4.1, "r²SCAN-D4": 2.8}, {"member": "n = 2", "note": "[Y(H₃SiO₄)(H₂O)₇]²⁺ + H₃SiO₄⁻ ⇌ [Y(H₃SiO₄)₂(H₂O)₆]⁺ + H₂O.", "ωB97M-V": 6.6, "PBE0-D3(BJ)": 4.9, "r²SCAN-D4": 5.1}], "agreement": {"margin": 0.5, "all methods": {"on_each_member's_sign": {"agree": 2, "disagree": 0}, "on_each_pair's_order": {"agree": 1, "disagree": 0}}, "PBE0-D3(BJ) against ωB97M-V": {"on_each_member's_sign": {"agree": 2, "disagree": 0}, "on_each_pair's_order": {"agree": 1, "disagree": 0}, "mean_difference": -0.3, "mean_absolute_difference_as_percent_of_the_mean_size": 29.2, "mean_absolute_difference_in_changes_between_members_as_percent_of_their_mean_size": 77.8}, "r²SCAN-D4 against ωB97M-V": {"on_each_member's_sign": {"agree": 2, "disagree": 0}, "on_each_pair's_order": {"agree": 1, "disagree": 0}, "mean_difference": -0.85, "mean_absolute_difference_as_percent_of_the_mean_size": 17.7, "mean_absolute_difference_in_changes_between_members_as_percent_of_their_mean_size": 36.1}}}, {"quantity": "log₁₀ K of binding, with no outer waters", "methods_and_checks": ["Single points in def2-TZVPD and SMD water, with any CCSD(T) in a local approximation (DLPNO) and near its basis limit, on B3LYP-D4's structures and vibrations of the lowest forms that a learned potential proposed, at 25 °C. Each species' form was chosen by ωB97M-V, allowing for outer waters, and so needn't be its lowest without them, or in another method. Against 553 binding constants that were measured, or follow from measured constants, ωB97M-V's values with no outer waters were 9.3 powers of ten off on average (185% of their mean size), with a mean error of +9.3. The other methods' average misses were: PBE0-D3(BJ) 10.0, r²SCAN-D4 10.1, LC-ωPBE-D3(BJ) 10.4, CCSD(T) 9.1 (on 188). Between like-charged cases that differ only in the ion or the ligand, the 2741 changes were off by 121% of their measured mean size, and 93% of the 1754 of a power of ten or more had the right sign. Within one oxidation state, the 2708 changes were off by 120% of their measured mean size, and 93% of the 1736 of a power of ten or more had the right sign. The check of ωB97M-V, whose marks were 2 powers of ten, 50% and 85%, was missed."], "members": [{"member": "n = 1", "note": "[Y(H₂O)₈]³⁺ + H₃SiO₄⁻ ⇌ [Y(H₃SiO₄)(H₂O)₇]²⁺ + H₂O.", "ωB97M-V": 11.9, "PBE0-D3(BJ)": 12.7, "r²SCAN-D4": 12.7, "LC-ωPBE-D3(BJ)": 12.1}, {"member": "n = 2", "note": "[Y(H₃SiO₄)(H₂O)₇]²⁺ + H₃SiO₄⁻ ⇌ [Y(H₃SiO₄)₂(H₂O)₆]⁺ + H₂O.", "ωB97M-V": 9.7, "PBE0-D3(BJ)": 10.2, "r²SCAN-D4": 10.4, "LC-ωPBE-D3(BJ)": 10.1}], "agreement": {"margin": 0.5, "all methods": {"on_each_member's_sign": {"agree": 2, "disagree": 0}, "on_each_pair's_order": {"agree": 1, "disagree": 0}}, "PBE0-D3(BJ) against ωB97M-V": {"on_each_member's_sign": {"agree": 2, "disagree": 0}, "on_each_pair's_order": {"agree": 1, "disagree": 0}, "mean_difference": 0.65, "mean_absolute_difference_as_percent_of_the_mean_size": 6.0, "mean_absolute_difference_in_changes_between_members_as_percent_of_their_mean_size": 13.6}, "r²SCAN-D4 against ωB97M-V": {"on_each_member's_sign": {"agree": 2, "disagree": 0}, "on_each_pair's_order": {"agree": 1, "disagree": 0}, "mean_difference": 0.75, "mean_absolute_difference_as_percent_of_the_mean_size": 6.9, "mean_absolute_difference_in_changes_between_members_as_percent_of_their_mean_size": 4.5}, "LC-ωPBE-D3(BJ) against ωB97M-V": {"on_each_member's_sign": {"agree": 2, "disagree": 0}, "on_each_pair's_order": {"agree": 1, "disagree": 0}, "mean_difference": 0.3, "mean_absolute_difference_as_percent_of_the_mean_size": 2.8, "mean_absolute_difference_in_changes_between_members_as_percent_of_their_mean_size": 9.1}}}, {"quantity": "the product's shortest bond from the centre to that ligand, in Å", "methods_and_checks": ["B3LYP-D4 in C-PCM water, with no outer waters. Each species' form was chosen by ωB97M-V, allowing for outer waters, and so needn't be its lowest without them, or in another method."], "members": [{"member": "n = 1", "note": "In [Y(H₃SiO₄)(H₂O)₇]²⁺.", "B3LYP-D4": 2.194}, {"member": "n = 2", "note": "In [Y(H₃SiO₄)₂(H₂O)₆]⁺.", "B3LYP-D4": 2.21}]}]}